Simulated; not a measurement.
{"formula": "Co3TeO6", "space_group": "R3", "property": "band gap and magnetic moments under pressure", "method": {"name": "r²SCAN+U (U = 2.3 eV on Co), from cells of slightly less and more volume with the shape and atoms relaxed, at 0 K", "program": "dft", "known_error": "In our tests of r²SCAN on nine mostly stiff crystals without moments, the gap's dE/d ln V was on average 1.0 eV from the measured one and its dE/dP 7 meV per GPa, though a soft crystal's error per GPa can be many times that, and those tests say nothing of a magnet's slopes."}, "notes": ["The slopes leave out spin–orbit coupling, which can change them.", "The remaining notes are on the crystal's structure and ground state.", "In our tests on oxides, the gap in r²SCAN with a U missed measured ones by 0.5 eV on average, and was about as often too wide as too narrow.", "r²SCAN+U can choose the wrong magnetic order, or give one to a crystal that really has none."], "caution": "The crystal's structure or ground state is in some doubt; see the notes after the results.", "values": {"gap_slope_with_pressure_meV_per_GPa": 16.8, "gap_slope_with_log_volume_eV": -2.83, "least_direct_gap_slope_with_log_volume_eV": -2.81, "log_moment_slope_with_log_volume": 0.05, "hydrostatic_bulk_modulus_GPa": 168}, "structure": {"cell": {"a": 5.208, "c": 13.8}, "sites": [["Co", "3a", 0, 0, 0], ["Co", "3a", 0, 0, 0.2141], ["Co", "3a", 0, 0, 0.4925], ["Te", "3a", 0, 0, 0.7029], ["O", "9b", 0.033, 0.3347, 0.7736], ["O", "9b", 0.0468, 0.6756, 0.2802]], "relaxed_in": "r²SCAN+U (U = 2.3 eV on Co)", "starting_structure": "a calculated one from the Open Quantum Materials Database"}, "ground_state": {"method": "r²SCAN+U", "program": "dft", "energy_above_hull_meV_per_atom": 7, "band_gap_eV": 1.88, "band_gap_with_spin_orbit_eV": 1.88, "magnetic_order": "antiferromagnetic", "kind_of_order_is_decided_in_this_method": false}, "notes_on_the_results": {"notes": ["With 2% less and more volume (steps of 0.02 in ln V), and the shape and atoms relaxed, in the same magnetic order, the pressure changes by +3.53 and −3.20 GPa, which is a bulk modulus of 168 GPa. Each 1% of volume changes a by 0.27% and c by 0.46%.", "The r²SCAN+U gap changes by +57 meV when squeezed and by −57 meV when stretched, so dE/d ln V is −2.83 eV and dE/dP is 16.8 meV per GPa.", "The least direct gap changes by +58 meV when squeezed and by −55 meV when stretched, so its dE/d ln V is −2.81 eV and its dE/dP is 16.7 meV per GPa.", "The integral of the spin density's size, which is 0.88 μB per atom, changes by −0.11% when squeezed and by +0.10% when stretched, so d ln m/d ln V is 0.05.", "The remaining notes are on the crystal's structure and ground state.", "The crystal lies 7 meV per atom above another structure of this formula, a measured one (COD 2015468) in space group C2/c.", "The magnetic order is undecided, since the lowest states are too close to rank with confidence.", "The gap depends on the order: in r²SCAN+U and on the same k-points, another state, with a net moment of 3.0 μB per formula unit, has a gap that is 0.21 eV narrower."]}, "run_times": {"this_property": ["r²SCAN+U relaxation in a fixed cell, 5 runs (20 atoms, 196 k-points, spin-polarised): from 27 s (3 steps) to 53 s (5 steps) on 16 vCPUs (AMD EPYC), summing to 3.5 min.", "r²SCAN+U single point with band energies, 3 runs (20 atoms, 196 k-points, spin-polarised): from 22 s (bands at 33 k-points) to 25 s (bands at 27 k-points) on 16 vCPUs (AMD EPYC), summing to 70 s.", "Together these used 74 vCPU-minutes."]}}